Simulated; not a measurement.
{"formula": "La2GeB2O8", "space_group": "Pbcn", "property": "relaxed structure and formation energy", "method": {"name": "r²SCAN", "program": "dft", "known_error": "On oxides and halides in our tests, it missed measured formation enthalpies by 0.07 eV per atom and volumes by 1% on average. Its competing phases and elements may have used any of our builds. Put on one zero, their energies agreed within 0.13 meV per atom in nine of ten, but about one magnetic run in fifty ended in another state."}, "notes": ["A learned potential took the relaxation's first steps, and DFT finished it. No distortion of lower symmetry was looked for, except any that an order of spins or orbitals brings, so the crystal may be unstable against one.", "The hull is built from a list of measured and predicted phases of these elements, in the same method. Most of those were relaxed by a learned potential and then loosely by DFT, which in a few left the potential's cell as it was.", "A label such as O1 counts that element's sites, in the structure's order.", "Our list of phases has no other structure of this formula, so none was compared.", "The gap in r²SCAN is typically 20 to 30% too narrow, by our tests."], "structure": {"cell": {"a": 13.911, "b": 4.55, "c": 9.665}, "sites": [["La", "8d", 0.1404, 0.041, 0.0263], ["Ge", "4c", 0, 0.5783, 0.25], ["B", "8d", 0.2005, 0.4653, 0.2947], ["O", "8d", 0.0051, 0.2057, 0.8971], ["O", "8d", 0.1056, 0.3588, 0.2338], ["O", "8d", 0.193, 0.4614, 0.4425], ["O", "8d", 0.2226, 0.235, 0.7387]], "relaxed_in": "r²SCAN", "before_relaxation": {"source": "a guess, made by putting other elements into another crystal's structure, and relaxing or resizing it with learned potentials", "space_group": "Pbcn", "cell": {"a": 13.902, "b": 4.549, "c": 9.667}, "sites": [["La", "8d", 0.1403, 0.0408, 0.0255], ["Ge", "4c", 0, 0.5796, 0.25], ["B", "8d", 0.2003, 0.466, 0.2941], ["O", "8d", 0.0049, 0.2033, 0.8966], ["O", "8d", 0.1057, 0.36, 0.2325], ["O", "8d", 0.1924, 0.4609, 0.442], ["O", "8d", 0.2225, 0.2339, 0.7383]]}}, "values": {"formation_energy_eV_per_atom": -2.992, "energy_above_hull_meV_per_atom": 2, "cohesive_energy_eV_per_atom": 6.6, "band_gap_eV": 5.3, "gap_is_direct": false, "least_direct_gap_eV": 5.31, "density_g_per_cm3": 5.43, "volume_Å3_per_atom": 11.76, "magnetic_order": "none", "dimensions_of_bonding": 3, "is_polar": false, "nearest_neighbours_Å": {"B–O": 1.43, "Ge–O": 1.73, "La–O": 2.38}, "neighbours": {"La": "7 O at 2.38 to 2.66 Å [1 more O at 2.98 Å]", "Ge": "4 O (2 at 1.73 and 2 at 1.78 Å) [GeO₄ tetrahedron]", "B": "4 O at 1.43 to 1.52 Å", "O1": "1 Ge at 1.73 Å and 2 La at 2.38 and 2.43 Å", "O2": "1 B at 1.52 Å, 1 Ge at 1.78 Å (B–O–Ge 120°) and 1 La at 2.52 Å", "O3": "1 B at 1.43 Å and 3 La (1 at 2.46, 1 at 2.51 and 1 at 2.53 Å)", "O4": "2 B at 1.50 and 1.51 Å (125° apart) and 1 La at 2.66 Å"}, "shortest_distances_of_other_pairs_Å": {"La–Ge": 3.59, "La–La": 3.8}, "lowest_mixture_of_other_formulas": [{"formula": "LaGeBO5", "space_group": "P3_1", "share_of_atoms": 0.615, "formation_energy_eV_per_atom": -2.777, "structure_is_from": "the Materials Project"}, {"formula": "LaBO3", "space_group": "Pnma", "share_of_atoms": 0.385, "formation_energy_eV_per_atom": -3.343, "structure_is_from": "the Materials Project"}], "energy_above_that_mixture_meV_per_atom": 2}, "notes_on_the_results": {"notes": ["Through its 7 O, La shares edges with 3 La, and corners with 2 La, 3 Ge and 6 B. Through its 4 O, Ge shares corners with 6 La and 2 B. Through its 4 O, B shares corners with 6 La, 1 Ge and 2 B (B–O–B 125°).", "The formation energy is relative to double hcp La, diamond Ge, α-rhombohedral B and O₂ molecules.", "The relaxed crystal is itself among the listed phases, one built by analogy with a form of Sm₂GeB₂O₈.", "No moments survive from a start with parallel spins.", "The band gap is indirect, from a point near k = (0, 0, 0.22) to Γ. At their nearest, the two edges' k-points lie 0.14 Å⁻¹ apart. The least direct gap lies at Γ. Here k is in the reciprocal axes of the conventional cell."]}, "run_times": {"relaxation_and_ground_state": ["The learned potential PET-MAD, first guess at the structure, which DFT may not use (52 atoms): 15 s on 4 vCPUs (AMD EPYC).", "r²SCAN single point, 2 runs (52 atoms): 15 s (16 k-points, spin-polarised) and 19 s (72 k-points) on 16 vCPUs (AMD EPYC).", "r²SCAN relaxation (52 atoms, 16 k-points, 6 steps): 18 s on 16 vCPUs (AMD EPYC).", "r²SCAN single point with band energies, 2 runs (52 atoms, 16 k-points): 14 s (bands at 11 k-points) and 43 s (bands at 46 k-points) on 16 vCPUs (AMD EPYC).", "Together these used 30 vCPU-minutes."]}}